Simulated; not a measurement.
{"step": "SiCl3OH* → SiCl3* + OH*", "face": "tetragonal WSi₂(112)", "about": "Part of a network of reactions for the thermal atomic layer deposition of WSi2 on itself. The slab was cut from the crystal at rev-vdW-DF2's lattice (a = 3.226, c = 7.858 Å), and is 8.4 Å thick, with its lowest 57% of atoms held and Si outermost. In rev-vdW-DF2 it had the lowest surface energy of 19 endings of 9 low-index faces that aren't polar, each in its smallest cell, at chemical potentials midway between those of the film's equilibria with its two neighbouring solids. In rev-vdW-DF2's tests of this slab with Cl, CO and an adatom, a finer k-mesh than the energies' moved an energy of adsorption by up to 0.005 eV (0.3%), a wider cell (where the site was the same) by 0.04 eV (2.4%), and more held layers by 0.09 eV (5.5%), where the percentages are of those energies' mean size. Its outer atoms shift off their symmetric places, in patterns that lie within 0.02 eV a cell of one another. The film is taken to be this form of the crystal, though it may grow in another, or be amorphous.", "method": "Plane-wave PAW DFT in our DFT code. rev-vdW-DF2 made the structures and vibrations, from starts that learned potentials proposed, and r²SCAN+rVV10, optB88-vdW and RPBE are single points on those structures. optB88-vdW is close kin to rev-vdW-DF2, so their agreement shows little, and RPBE has no dispersion, so it binds large fragments too weakly. A star marks what is adsorbed. Each fragment is alone in its cell on a clean face, where a film that grows is crowded and rough. Energies are electronic, with no zero-point energy unless they say so. The slab is W24Si60, with its lowest 48 atoms held, in a cell of 1.24 nm² by 27.5 Å, with a dipole correction. Its k-mesh is 2×2 shifted for structures and 3×3 for energies, which are extrapolated from a Gaussian smearing of 0.2 eV. Each energy had a search for lower electronic states. rev-vdW-DF2's also tested for a magnet, and the other methods have spin only where it found one. Wavenumbers are with the slab held still, so by the reduced mass the stretch of a bond to one of its atoms is too low, by up to about half where that atom is much the lighter. Reactants and products are each at their lowest found, and apart, from runs that aren't among those timed here. For a metal complex that any cycle doses, a whole silane, H2, O2, O3 and N2O, that is only among the forms in which it lands from the gas. Free molecules and solids were relaxed in rev-vdW-DF2 too, in cells and meshes of their own, and each method has one cutoff for them and the slab. Atoms count as bonded within 1.22 times the sum of their covalent radii plus 0.1 Å, and hollows of different stacking aren't told apart.", "search": "The learned potential PET-MAD began 18 scans and 40 guesses with the bonds half made, and refined the lowest, which it also tried at 24 other places. Another learned potential climbed from 32 copies of the lowest tops. DFT tried 3 of the lowest paths, and a lower one may exist. Moves between sites and conformers are taken to be faster than the step. One calculator jumped between all these structures, which is the likely cause of any warning on its trajectory's energy.", "known_errors": ["Against 15 barriers of small molecules on Ru, Rh, Ir and NiAl, derived from measurements (three are those of functionals that match molecular beams, one of them RPBE), the mean absolute error was 0.41 eV (46% of the mean size) in rev-vdW-DF2, 0.50 (55%) in r²SCAN+rVV10, 0.35 (39%) in optB88-vdW and 0.16 (18%) in RPBE. On average rev-vdW-DF2 put the 7 from the gas 0.56 eV (77%) too low, the 5 splittings on the surface 0.29 eV (31%) too low and the 3 recombinations 0.28 eV (22%) too high. In rev-vdW-DF2, 29 differences between them of over 0.2 eV (0.87 on average) were 58% off, and 86% had the right sign. So rev-vdW-DF2 missed our pass mark (0.2 eV and 25%, with differences under 50% off and 85% right in sign). RPBE met it. Trends between faces are barely tested. No measured case had a halogen, a precursor or a large ligand, or was on Mo or a silicide.", "A random 162 steps were searched again on PET-MAD alone, about three times as hard and from another seed. In rev-vdW-DF2 its top was over 0.1 eV lower (about 14% of a typical barrier) in 24, and that much higher in 11. Only 10 of the lower ones were converged saddles that lead to the products, and those were at most 0.5 eV lower.", "As a test of the program alone, VASP made r²SCAN+rVV10 single points on the same structures for 1099 steps of smaller fragments without spin. Its barriers differed from our DFT code's by a mean 0.004 eV (0.6% of their mean size), and by at most 0.03."], "outcome": "The top is a saddle that was converged on DFT's forces, with a negative curvature along its mode. DFT relaxations from its two sides gave the structures before and after it. Those could stop at 0.05 eV/Å, so either may be a shelf and no true minimum. The saddle's mode hardly changes the reacting O–Si distance, so it's mainly another motion, such as a turn, a slide or an approach to the slab.", "top_above_the_reactants_eV": {"rev-vdW-DF2": 0.63, "r²SCAN+rVV10": 0.81, "optB88-vdW": 0.63, "RPBE": 0.81, "range": "0.18 eV, 25% of their mean size (0.18 eV without RPBE)"}, "top_above_the_free_molecule_eV": {"rev-vdW-DF2": 0.09, "r²SCAN+rVV10": 0.21, "optB88-vdW": 0.0, "RPBE": 0.93, "range": "0.93 eV, 302% of their mean size (0.21 eV without RPBE)", "signs": "too near zero to tell"}, "reaction_energy_eV": {"rev-vdW-DF2": -1.12, "r²SCAN+rVV10": -1.19, "optB88-vdW": -1.13, "RPBE": -1.09, "range": "0.10 eV, 9% of their mean size (0.07 eV without RPBE)", "signs": "agree"}, "rates": {"about": "By transition-state theory, at kT/h over the highest in free energy of the top and the two sides, with no tunnelling, diffusion or count of equivalent paths. Where two fragments meet, a constant is per site, and is to be multiplied by both coverages. The adsorbate's atoms vibrate harmonically on a rigid slab, with imaginary modes and those under 50 cm⁻¹ raised to that, which understates the entropy of what is loosely bound.", "°C": [200, 300, 400], "forward": {"rev-vdW-DF2_zero_point_change_to_the_top_eV": -0.01, "rev-vdW-DF2_prefactor_over_the_top_at_300_°C_per_s": "9.2e+11", "log10_rate_constant_per_s": {"rev-vdW-DF2": [5.4, 6.5, 7.4], "r²SCAN+rVV10": [3.5, 5.0, 6.0], "optB88-vdW": [5.4, 6.6, 7.4], "RPBE": [3.5, 5.0, 6.0], "range": [1.9, 1.6, 1.4], "range_without_RPBE": [1.9, 1.6, 1.4]}}, "backward": {"rev-vdW-DF2_zero_point_change_to_the_top_eV": 0.0, "rev-vdW-DF2_prefactor_over_the_top_at_300_°C_per_s": "1.9e+12", "log10_rate_constant_per_s": {"rev-vdW-DF2": [-6.4, -3.1, -0.8], "r²SCAN+rVV10": [-9.0, -5.2, -2.6], "optB88-vdW": [-6.4, -3.1, -0.9], "RPBE": [-7.9, -4.4, -1.9], "range": [2.6, 2.1, 1.8], "range_without_RPBE": [2.6, 2.1, 1.8]}}, "from_the_gas": {"about": "Of an ideal gas that is trapped at every collision, and then either leaves or takes this step, on 15 sites a nm².", "collisions_per_site_and_s_at_10_Pa": [6600.0, 6000.0, 5500.0], "log10_chance_per_collision": {"rev-vdW-DF2": [-6.4, -6.0, -5.8], "r²SCAN+rVV10": [-7.6, -7.1, -6.6], "optB88-vdW": [-5.4, -5.2, -5.1], "RPBE": [-15.3, -13.4, -12.0], "range": [9.9, 8.2, 6.9], "range_without_RPBE": [2.2, 1.9, 1.5]}}}, "in_rev-vdW-DF2": {"apart": {"SiCl3OH*": "no bond to the slab", "SiCl3*": "Si to 1 Si", "OH*": "O to 1 Si"}, "along_the_path": {"before": {"eV_against_the_top_on_the_structures_mesh": -0.5, "parting_O1–Si3_Å": 1.64, "bonded": "no bond to the slab"}, "top": {"eV_against_the_top_on_the_structures_mesh": 0.0, "parting_O1–Si3_Å": 1.7, "bonded": "Si to 1 Si"}, "after": {"eV_against_the_top_on_the_structures_mesh": -0.89, "parting_O1–Si3_Å": 3.47, "bonded": "O to 1 Si; Si to 1 Si"}}, "at_the_top": {"bonds_to_the_slab_Å": {"Si3–Si(s)": [2.56]}, "own_bonds_Å": {"O1–H2": 0.98, "O1–Si3": 1.7, "Si3–Cl4": 2.11, "Si3–Cl5": 2.14, "Si3–Cl6": 2.13}, "bader_charge_e": -0.39, "bader_charges_e": {"O1": -1.38, "H2": 0.58, "Si3": 2.61, "Cl4": -0.74, "Cl5": -0.73, "Cl6": -0.72}, "work_function_eV": {"clean": 4.63, "with_it": 5.57}, "largest_move_of_a_slab_atom_Å": 0.42, "wavenumbers_cm-1": "19i 21 31 50 66 95 153 161 221 228 303 364 413 437 498 727 931 3583", "structure_Å": "O1 0.00 0.00 1.99; H2 -0.68 0.05 2.70; Si3 1.58 0.08 2.61; Cl4 2.43 2.01 2.67; Cl5 0.91 0.06 4.65; Cl6 2.92 -1.56 2.89; Si(s) 2.20 -0.13 0.14"}}, "notes": ["SiCl3OH* is taken as it lands from the gas, with no full bond from its Si to the slab. A form with one may be much lower, and may be the one in which it lands on another face.", "In RPBE the reactant lies above the free molecule at this structure, so that method's rates here mean little."], "run_times": ["a search for a fragment's poses with the learned potential PET-MAD (90 atoms): 833 s on 16 vCPUs (AMD EPYC).", "a search for a step's saddles with the learned potential PET-MAD (90 atoms): 2,624 s on 16 vCPUs (AMD EPYC).", "rev-vdW-DF2 search for a saddle and its ends in our DFT code, with the learned potential PET-MAD choosing the steps, 2 runs (90 atoms): 1,005 to 2,853 s each on 16 vCPUs (AMD EPYC).", "rev-vdW-DF2 relaxation of a slab in our DFT code (84 atoms): 26 s on 16 vCPUs (AMD EPYC).", "rev-vdW-DF2 single point on a slab in our DFT code, with a search for lower electronic states, 3 runs (84 to 90 atoms): 15 to 326 s each on 16 vCPUs (AMD EPYC).", "r²SCAN+rVV10 single point on a slab in our DFT code, with a search for lower electronic states, 2 runs (84 to 90 atoms): 90 to 159 s each on 16 vCPUs (AMD EPYC).", "optB88-vdW single point on a slab in our DFT code, with a search for lower electronic states, 2 runs (84 to 90 atoms): 30 to 59 s each on 16 vCPUs (AMD EPYC).", "RPBE single point on a slab in our DFT code, with a search for lower electronic states, 2 runs (84 to 90 atoms): 39 to 63 s each on 16 vCPUs (AMD EPYC, Intel Xeon).", "searches for saddles and their ends with a learned potential, and not DFT (90 atoms): 47 s on one shared H100.", "rev-vdW-DF2 force constants of an adsorbate by finite differences in our DFT code (90 atoms): 532 s on 16 vCPUs (AMD EPYC)."]}